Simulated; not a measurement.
{"formula": "Na2Sc2USe6", "space_group": "C2/m", "property": "orbital make-up of the electronic states", "method": {"name": "r²SCAN+rVV10, with Löwdin's projections of the states", "program": "our DFT code", "known_error": "In our tests on 61 crystals, our DFT code and VASP agreed within 0.05 eV on a centre and 1 point on a share nine times in ten, but another choice of orbitals often changes a share by 10 to 60% of itself, and typically moves a centre by 0.1 eV, or by 0.3 for an early metal's d and 0.7 for a metal's p."}, "notes": ["Our DFT code projects the states on free atoms' orbitals, made orthogonal by Löwdin's method, and our own script averages over energy, so counts and shares are approximate.", "A shell's centre is the mean energy of the middle 80% of its filled states, over all its element's atoms, and its marks are the means around their 10% and 90% points. Its count includes its share of the bonds, so a formally empty shell has one too.", "In reality the 5f states of U are much changed by spin–orbit coupling and by correlation, which are left out, so their figures are only a rough guide.", "The shares of the highest filled and the lowest empty state are means over any states that are degenerate with them. Those within 0.3 eV can differ, since a flatter band nearby can outweigh that state.", "The rest of the states lies in shells that aren't named, such as most elements' outer s, or in no orbital, as between the atoms. Most metals' empty p shells aren't projected on, so their neighbours' counts and shares take in part of that weight.", "The d shells of Sc and U are wide enough to take in part of the neighbours' states, so their weight in the filled states can be too high.", "These states are calculated without spin–orbit coupling, which would split Se 4p.", "The remaining notes are on the crystal's structure and ground state.", "A partly filled 5f shell has several states in r²SCAN, and a calculation can end in one that is up to 0.1 eV per atom above the lowest, with another gap and another ranking of the magnetic orders.", "The ground state's moments on uranium are the spins alone, without the orbital moments that spin–orbit coupling brings. The real moments on uranium, and their order, may be quite different, or they may vanish.", "r²SCAN puts the filled 5f levels of uranium too high and the empty ones too low, so the real gap may be much wider than r²SCAN's.", "r²SCAN+rVV10 can choose the wrong magnetic order, or give one to a crystal that really has none."], "caution": "The crystal's structure or ground state is in some doubt; see the notes after the results.", "structure": {"cell": {"a": 6.849, "b": 11.983, "c": 7.226, "beta": 108.3}, "sites": [["Na", "4g", 0, 0.1644, 0], ["Sc", "4h", 0, 0.3327, 0.5], ["U", "2c", 0, 0, 0.5], ["Se", "4i", 0.2718, 0, 0.2763], ["Se", "8j", 0.2447, 0.1727, 0.7234]], "relaxed_in": "r²SCAN+rVV10", "starting_structure": "a calculated one from the Alexandria database"}, "values": {"filled_shells": {"Sc 3d": {"electrons_per_atom": 1.6, "centre_eV": null, "lower_mark_eV": null, "upper_mark_eV": -1.7}, "U 6d": {"electrons_per_atom": 2.4, "centre_eV": null, "lower_mark_eV": null, "upper_mark_eV": -2.1}, "U 5f": {"electrons_per_atom": 2.9, "centre_eV": -0.66, "lower_mark_eV": -2.2, "upper_mark_eV": -0.1}, "Se 4p": {"electrons_per_atom": 4.7, "centre_eV": -2.54, "lower_mark_eV": -3.9, "upper_mark_eV": -1.4}}, "shares_within_0.3_eV_of_the_valence_band_top_percent": {"U 5f": 85, "Se 4p": 11, "Sc 3d": 3, "the rest": 1}, "shares_within_0.3_eV_of_the_conduction_band_bottom_percent": {"U 5f": 73, "Sc 3d": 12, "Se 4p": 11, "U 6d": 1, "the rest": 3}, "shares_of_the_highest_filled_state_percent": {"U 5f": 75, "Se 4p": 23, "Sc 3d": 1, "the rest": 1}, "shares_of_the_lowest_empty_state_percent": {"U 5f": 72, "Sc 3d": 18, "Se 4p": 7, "U 6d": 1, "the rest": 3}}, "ground_state": {"method": "r²SCAN+rVV10", "program": "our DFT code", "energy_above_hull_meV_per_atom": 22, "magnetic_order": "antiferromagnetic", "kind_of_order_is_decided_in_this_method": false}, "notes_on_the_results": {"notes": ["Part of Sc 3d lies far down, among the s bands, which pull its lower mark down to −8.2 eV, and can pull its centre too, which comes out at −2.73 eV, so neither is given as a value.", "Part of U 6d lies far down, among the s bands, which pull its lower mark down to −12.7 eV, and can pull its centre too, which comes out at −4.44 eV, so neither is given as a value.", "Energies are from the valence-band top, and states are counted down to −12 eV, or −17 for Sc 3d, U 6d and Se 4p. A shell may have gaps between its marks, so its centre is a mean and needn't be a level. Weight in a distant band can pull a mark far out, and the centre too.", "The remaining notes are on the crystal's structure and ground state.", "The magnetic order is undecided, since the lowest states are too close to rank with confidence.", "The gap depends on the order: in r²SCAN+rVV10 and on the same k-points, another state, with a net moment of 2.0 μB per formula unit, has a gap that is 0.16 eV narrower.", "In its magnetic order, a distortion strains the crystal by up to 0.3%, which is averaged out in the structure that is given."]}, "run_times": {"this_property": ["Our DFT code, r²SCAN+rVV10 single point with density of states (22 atoms, 75 k-points, 320-point k-mesh for the density of states, spin-polarised): 17 min on 16 vCPUs (Intel Xeon)."]}}